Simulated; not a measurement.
{"formula": "Cs2AgF4", "space_group": "Cmce", "property": "the gap in a hybrid made for molecules, with unscreened exchange at long range", "method": {"name": "a long-range corrected hybrid, starting from the crystal as relaxed in r²SCAN", "program": "dft", "settings": {"hybrid": "LC-wPBE"}, "run_in": "LC-ωPBE", "as_run": ["The DFT code calculated the crystal as relaxed in r²SCAN, with no atom moved and in its magnetic order, in LC-ωPBE, which has no exact exchange at short range and 100% at long range, on PBE."], "in_general": "CAM-B3LYP (Yanai et al., 2004) and LC-ωPBE (Vydrov and Scuseria, 2006) lack a crystal's screening. Spin–orbit coupling and zero-point motion are left out. Allowing for those, in our tests CAM-B3LYP's gaps were 1 to 3 eV too wide in semiconductors and main-group oxides, and LC-ωPBE's 4 to 5, reaching 5 and 7 with partly filled d shells. CAM-B3LYP was within about 1 eV in alkali halides and alkaline-earth fluorides. The DFT code gives the levels and the moments. Our own scripts find the band edges, taking levels between the k-mesh's points from a like hybrid of shorter range.", "caveats": ["An early structure has it in I4/mmm. This is the accepted orthorhombic one, with long and short Ag–F bonds in each layer."]}, "notes": ["The DFT code calculated the crystal as relaxed in r²SCAN, with no atom moved and in its magnetic order, in LC-ωPBE, which has no exact exchange at short range and 100% at long range, on PBE."], "structure": {"cell": {"a": 14.309, "b": 6.45, "c": 6.45}, "sites": [["Cs", "8d", 0.3571, 0, 0], ["Ag", "4a", 0, 0, 0], ["F", "8d", 0.1491, 0, 0], ["F", "8f", 0, 0.2307, 0.2307]], "relaxed_in": "r²SCAN", "starting_structure": "a calculated one from the Materials Project"}, "values": {"band_gap_by_LC-ωPBE_in_eV": 8.18}, "notes_on_the_results": {"notes": ["Band gap (LC-ωPBE): 8.18 eV, from the top of the valence bands at Γ in the majority spin to the bottom of the conduction bands at the zone-boundary point k = (1, 0, 0.5) in the other. The least direct gap within one spin is 8.71 eV, at a point near k = (0.5, 0.17, 0.17). r²SCAN's own gap is 0.76 eV, and its least direct gap within one spin is 1.31 eV. Here k is in the reciprocal axes of the conventional cell.", "Moments in LC-ωPBE: Ag 0.66 (0.56 before) μB, with a net moment of 1.00 μB per formula unit."]}, "run_times": {"this_calculation": ["LC-ωPBE single point (14 atoms, 36 k-points, spin-polarised): 4.8 min on 16 vCPUs (Intel Xeon).", "The DFT code, double-range-separated hybrid single point with band energies (14 atoms, 36 k-points, bands at 6 k-points, spin-polarised): 7.9 min on 16 vCPUs (Intel Xeon).", "Together these used 3.4 vCPU-hours."]}}